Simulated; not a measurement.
{"formula": "V2H", "space_group": "I4_1/amd", "property": "optical response and colour of a metal", "method": {"name": "r²SCAN", "program": "dft", "known_error": "In our tests on 21 metals, its reflectance near 633 nm missed the measured one by 4 percentage points in the median, but by 19 to 28 in copper, TiN and AuAl₂, and in an earlier test by 38 in VN."}, "notes": ["The spectrum is that of independent particles, without local fields or spin–orbit coupling. The free electrons' damping isn't calculated, but taken as 0.1 eV. The transitions between bands are smeared by 0.1 eV, and their lifetimes, which would smooth peaks and dips, are left out.", "A reflectance is a flat surface's at normal incidence, and the colour is that of its mirror reflection in daylight. They and ε are means over polarisations. The film is free-standing and has that mean ε, and the sunlight is AM1.5G. The sphere is far smaller than the wavelength, and a value for a range is a mean over photon energy. The dip is the lowest clear local minimum from 390 to 750 nm, and its place is only rough.", "The lowest plasmon is taken as the first energy at which ε₁ rises through zero with an ε₂ under 2, or under 5 if that zero is sharp. The strongest peak of energy loss can lie far higher. Over 8 eV ε₁ often grazes zero, so the plasmon can be many eV wide, and another zero could have counted. Its energy hasn't been tested against measurement.", "The remaining notes are on the crystal's structure and ground state.", "A real form can lie above another if it is made at high pressure or temperature. DFT can also misrank two forms, as r²SCAN puts rutile above anatase, and hcp Co above bcc."], "caution": "The crystal's structure or ground state is in some doubt; see the notes after the results.", "structure": {"origin_choice": 2, "cell": {"a": 5.855, "c": 6.645}, "sites": [["V", "16h", 0, 0.0019, 0.7318], ["H", "8c", 0, 0, 0]], "relaxed_in": "r²SCAN", "starting_structure": "a calculated one from the Materials Project"}, "values": {"unscreened_plasma_energy_of_free_electrons_eV": 5.19, "least_unscreened_plasma_energy_over_polarisations_eV": 4.51, "polarisation_of_plasmon_and_onset": "across c", "lowest_plasmon_eV": 8.73, "interband_onset_eV": null, "reflectance_percent": {"450 nm": 56, "550 nm": 55, "633 nm": 55, "650 nm": 55}, "permittivity_at_633_nm": {"ε1": 3.7, "ε2": 24}, "dip_in_reflectance": {"wavelength_nm": 580, "reflectance_percent": 53}, "interband_ε2": {"0.5 eV": 46, "0.75 eV": 27, "1 eV": 26, "1.25 eV": 28, "1.5 eV": 28, "2 eV": 24, "3 eV": 21, "5 eV": 7.8}, "colour_CIELAB": {"L*": 79, "a*": -1, "b*": -1, "C*": 2}, "sunlight_absorbed_by_an_opaque_piece_percent": 40, "daylight_through_a_10_nm_film_percent": 17, "width_of_hyperbolic_range_eV": 0.0, "absorption_of_a_small_sphere_in_water_um2_per_um3": {"400 to 700 nm": 10, "700 to 1350 nm": 4.8}, "mean_interband_ε2_from_800_to_2500_nm": 29}, "ground_state": {"method": "r²SCAN", "program": "dft", "energy_above_hull_meV_per_atom": 9, "magnetic_order": "none"}, "notes_on_the_results": {"notes": ["The free electrons' plasma energy is 5.19 eV (5.5 across c and 4.5 along c). The plasmon is given for light polarised across c, where the crystal conducts best. That polarisation's ε₁ first rises through zero at 1.70 eV, but with an ε₂ of 24 that is too damped to count as a plasmon. The lowest zero that is sharp, or has little loss, is the plasmon at 8.73 eV.", "Up to 8 eV, the mean ε₂ of the transitions between bands has a local peak of 3.7 at 7.1 eV. For light polarised across c, the ε₂ of the transitions between bands is already over 1 at 0.3 eV, the lowest energy that is looked at, so no onset is given. A clear window, in which it stays under 1 just above the plasmon, is looked for only where the plasmon lies under 5 eV.", "At 633 nm, depending on the polarisation, it reflects 53% across c and 58% along c, a contrast of 5 points.", "The absorption of a small sphere of it in water has no strong, clear peak between 0.5 and 5 eV, but rises to 46 μm² per μm³ by 5 eV. The sphere's plasmon needs ε₁ near −3.5 and a small ε₂.", "From 0.86 eV to 1.69 eV, ε₁ is negative for one polarisation and positive for another, and that is the widest of several such stretches. But to count as hyperbolic it has to be larger in size than ε₂ in both, and no such range is 0.05 eV wide. Within that stretch it comes nearest at 1.06 eV, where ε is −9.8 + 28i across c and 10 + 31i along c.", "The remaining notes are on the crystal's structure and ground state.", "The crystal lies 9 meV per atom above another structure of this formula, one built by analogy with a form of Ta₂H, in space group C222."]}, "run_times": {"this_property": ["r²SCAN single point with independent-particle optics (12 atoms, 8×8×8 k-mesh, 80 empty bands): 18 min on 4 vCPUs (AMD EPYC)."]}}